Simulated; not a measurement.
{"formula": "Ag2SbSe2S", "space_group": "Cmc2_1", "property": "optical response and colour of a metal", "method": {"name": "r²SCAN+rVV10", "program": "dft", "known_error": "In our tests on 21 metals, its reflectance near 633 nm missed the measured one by 4 percentage points in the median, but by 19 to 28 in copper, TiN and AuAl₂, and in an earlier test by 38 in VN."}, "notes": ["The spectrum is that of independent particles, without local fields or spin–orbit coupling. The free electrons' damping isn't calculated, but taken as 0.1 eV. The transitions between bands are smeared by 0.1 eV, and their lifetimes, which would smooth peaks and dips, are left out.", "A reflectance is a flat surface's at normal incidence, and the colour is that of its mirror reflection in daylight. They and ε are means over polarisations. The film is free-standing and has that mean ε, and the sunlight is AM1.5G. The sphere is far smaller than the wavelength, and a value for a range is a mean over photon energy.", "r²SCAN+rVV10 puts the filled d bands of Ag too high, so any transitions from them begin too low, in a true metal by some tenths of an eV.", "The lowest plasmon is taken as the first energy at which ε₁ rises through zero with an ε₂ under 2, or under 5 if that zero is sharp. The strongest peak of energy loss can lie far higher. Over 8 eV ε₁ often grazes zero, so the plasmon can be many eV wide, and another zero could have counted. Its energy hasn't been tested against measurement."], "caution": "The crystal's structure or ground state is in some doubt; see the notes after the results.", "values": {"unscreened_plasma_energy_of_free_electrons_eV": 1.87, "least_unscreened_plasma_energy_over_polarisations_eV": 1.74, "polarisation_of_plasmon_and_onset": "along b", "lowest_plasmon_eV": 14.94, "interband_onset_eV": null, "reflectance_percent": {"450 nm": 33, "550 nm": 28, "633 nm": 20, "650 nm": 19}, "permittivity_at_633_nm": {"ε1": 6.6, "ε2": 1.4}, "interband_ε2": {"0.5 eV": 29, "0.75 eV": 13, "1 eV": 6.5, "1.25 eV": 3.1, "1.5 eV": 1.7, "2 eV": 1.2, "3 eV": 8.5, "5 eV": 7.2}, "colour_CIELAB": {"L*": 59, "a*": -5, "b*": -9, "C*": 10}, "sunlight_absorbed_by_an_opaque_piece_percent": 68, "daylight_through_a_10_nm_film_percent": 66, "width_of_hyperbolic_range_eV": 0.0, "absorption_of_a_small_sphere_in_water_um2_per_um3": {"400 to 700 nm": 6.0, "700 to 1350 nm": 13}, "mean_interband_ε2_from_800_to_2500_nm": 8.9}, "structure": {"cell": {"a": 11.783, "b": 6.678, "c": 7.481}, "sites": [["Ag", "8b", 0.1742, 0.2731, 0], ["Sb", "4a", 0, 0.2267, 0.4987], ["Se", "8b", 0.1648, 0.0836, 0.2995], ["S", "4a", 0, 0.4379, 0.8813]], "relaxed_in": "r²SCAN+rVV10", "starting_structure": "a calculated one from the Alexandria database"}, "ground_state": {"method": "r²SCAN+rVV10", "program": "dft", "energy_above_hull_meV_per_atom": 101, "magnetic_order": "none"}, "notes_on_the_results": {"notes": ["The free electrons' plasma energy is 1.87 eV (1.7 along a, 2.0 along b and 1.8 along c). The plasmon is given for light polarised along b, where the crystal conducts best. That polarisation's ε₁ first rises through zero at 1.30 eV, but with an ε₂ of 2.8 that is too damped to count as a plasmon. With such a loss a zero counts only if its width is under a fifth of its energy, and this one's width is 0.43 eV. The lowest zero that is sharp, or has little loss, is the plasmon at 14.94 eV. By axis, the lowest plasmons are: 1.30 eV along a, none under 8 eV (a zero at 1.30 eV is too damped) along b and none under 8 eV (a zero at 1.09 eV is too damped) along c.", "Up to 8 eV, the mean ε₂ of the transitions between bands has a local peak of 10 at 3.5 eV. For light polarised along b, the ε₂ of the transitions between bands is already over 1 at 0.3 eV, the lowest energy that is looked at, so no onset is given. A clear window, in which it stays under 1 just above the plasmon, is looked for only where the plasmon lies under 5 eV.", "At 633 nm, depending on the polarisation, it reflects 18% along a, 20% along b and 22% along c, a contrast of 4 points.", "Between 0.5 and 5 eV, a small sphere of it in water absorbs with its most prominent peak at 1.17 eV, where its cross-section for each volume is 28 μm² per μm³ and ε is −2.9 + 3.2i for the polarisation that absorbs most. By 5 eV that cross-section has risen further, to 39. The sphere's plasmon needs ε₁ near −3.5 and a small ε₂.", "From 7.33 eV to 7.83 eV, ε₁ is negative for one polarisation and positive for another, and that is the widest of several such stretches. But to count as hyperbolic it has to be larger in size than ε₂ in both, and no such range is 0.05 eV wide. Within that stretch it comes nearest at 7.51 eV, where ε is −0.45 + 5.7i along a, −0.97 + 7.0i along b and 0.68 + 5.4i along c.", "The remaining notes are on the crystal's structure and ground state.", "The crystal's relaxation moved far from the starting structure."]}, "run_times": {"this_property": ["r²SCAN+rVV10 single point with independent-particle optics (12 atoms, 240 k-points, 120-point k-mesh for the optics, 174 bands, k·p interpolation between the k-points): 47 s on 16 vCPUs (AMD EPYC)."]}}